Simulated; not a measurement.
{"formula": "Co(C2H6N6)3(ClO4)Cl", "space_group": "P1", "property": "a calculation that gave no result", "of": {"calculation": "magnetocrystalline anisotropy", "settings": {"functional": "r2SCAN", "self-consistent": false}}, "method": {"name": "magnetocrystalline anisotropy, for the crystal as relaxed in r²SCAN+rVV10", "program": "dft"}, "notes": ["The remaining notes are on the crystal's structure and ground state.", "Without a U, the gap in r²SCAN+rVV10 of a compound with moments on an open d shell can be several times too narrow.", "r²SCAN+rVV10 can choose the wrong magnetic order, or give one to a crystal that really has none."], "caution": "The crystal's structure or ground state is in some doubt; see the notes after the results.", "structure": {"cell": {"a": 6.112, "b": 8.982, "c": 9.186, "alpha": 119.19, "beta": 90.38, "gamma": 90.92}, "sites": [["Co", "1a", 0, 0, 0], ["C", "1a", 0.0758, 0.3178, 0.0274], ["C", "1a", 0.0804, 0.9829, 0.2807], ["C", "1a", 0.0935, 0.7183, 0.6907], ["C", "1a", 0.3994, 0.324, 0.9336], ["C", "1a", 0.4087, 0.0758, 0.3757], ["C", "1a", 0.4132, 0.6071, 0.6641], ["O", "1a", 0.1243, 0.331, 0.6733], ["O", "1a", 0.7963, 0.1806, 0.662], ["O", "1a", 0.8095, 0.4823, 0.8132], ["O", "1a", 0.8185, 0.3384, 0.5181], ["N", "1a", 0.1576, 0.1635, 0.9618], ["N", "1a", 0.1674, 0.0491, 0.1932], ["N", "1a", 0.176, 0.4959, 0.4082], ["N", "1a", 0.1919, 0.7939, 0.8377], ["N", "1a", 0.1949, 0.5965, 0.0688], ["N", "1a", 0.1947, 0.9399, 0.5126], ["N", "1a", 0.2249, 0.4234, 0.0139], ["N", "1a", 0.2264, 0.5996, 0.5773], ["N", "1a", 0.2275, 0.9967, 0.3972], ["N", "1a", 0.3644, 0.1674, 0.9026], ["N", "1a", 0.378, 0.1064, 0.2519], ["N", "1a", 0.3982, 0.7243, 0.8202], ["N", "1a", 0.7869, 0.2395, 0.1381], ["N", "1a", 0.8141, 0.866, 0.0781], ["N", "1a", 0.8184, 0.918, 0.7905], ["N", "1a", 0.8739, 0.3576, 0.0916], ["N", "1a", 0.8753, 0.9161, 0.2474], ["N", "1a", 0.8873, 0.7536, 0.6636], ["H", "1a", 0.1671, 0.3732, 0.3858], ["H", "1a", 0.2094, 0.0438, 0.6285], ["H", "1a", 0.2114, 0.6148, 0.9682], ["H", "1a", 0.3059, 0.5084, 0.3451], ["H", "1a", 0.3211, 0.6599, 0.151], ["H", "1a", 0.3212, 0.8606, 0.4973], ["H", "1a", 0.5431, 0.3727, 0.9019], ["H", "1a", 0.5505, 0.5259, 0.6069], ["H", "1a", 0.5538, 0.1061, 0.4532], ["H", "1a", 0.6254, 0.2185, 0.1051], ["H", "1a", 0.6514, 0.8892, 0.076], ["H", "1a", 0.6567, 0.9046, 0.8107], ["H", "1a", 0.7982, 0.2909, 0.2645], ["H", "1a", 0.8267, 0.8338, 0.2889], ["H", "1a", 0.8295, 0.0024, 0.7459], ["H", "1a", 0.834, 0.7373, 0.0052], ["H", "1a", 0.8411, 0.4829, 0.1693], ["H", "1a", 0.8417, 0.7224, 0.5446], ["Cl", "1a", 0.599, 0.677, 0.3388], ["Cl", "1a", 0.8879, 0.3333, 0.667]], "relaxed_in": "r²SCAN+rVV10", "starting_structure": "a measured one from the Crystallography Open Database"}, "ground_state": {"method": "r²SCAN+rVV10", "program": "dft", "energy_above_hull_meV_per_atom": 431, "magnetic_order": "ferromagnetic", "kind_of_order_is_decided_in_this_method": false}, "notes_on_the_results": {"notes": ["The anisotropy is not settled, since second variation couldn't be solved, and self-consistent runs alone aren't made for an order of so low a symmetry. The finest k-mesh has 30 points, with a smearing of 0.05 eV.", "The remaining notes are on the crystal's structure and ground state.", "Its volume ends 7% smaller than in the measured structure from which it began. The calculation leaves out thermal and zero-point expansion.", "An atom of Co has a shortest bond of 1.89 Å, against 2.06 in the starting structure. So it may have ended in a lower spin state than the real crystal's, and then the structure, moments and gap aren't the real one's.", "The crystal's relaxation began in space group P3 with 49 atoms in the primitive cell, and didn't keep that symmetry.", "The magnetic order is undecided, since the orders that were compared may have ended in different structures or states."]}, "run_times": {"this_calculation": ["r²SCAN single point with force-theorem magnetic anisotropy, stopped by an error (49 atoms, 30 k-points, spin-polarised): 3.0 min on 16 vCPUs (Intel Xeon).", "r²SCAN single point (49 atoms, 30 k-points, spin-polarised): 55 s on 16 vCPUs (AMD EPYC).", "pymatgen, Ewald sums of magnetic dipoles: 1 s on 4 vCPUs (AMD EPYC).", "Together these used 62 vCPU-minutes."]}}